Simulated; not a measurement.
{"formula": "Ti2PdC", "space_group": "R-3m", "property": "Bader charges", "method": {"name": "r²SCAN, with Bader's analysis of the density", "program": "our DFT code", "known_error": "In our tests on over 100 crystals, our DFT code's and VASP's mean charges of an element differed by 0.01 e in the median, and by about 0.3 e at most, in perchlorates, where our DFT code's match a calculation with all the electrons."}, "notes": ["A Bader charge is not an oxidation state: in a salt it's usually smaller, and in an alloy it also counts how the atoms share the space.", "Our own script averages the atoms' charges, and gives any maximum of the density on a bond between two like atoms of a non-metal or metalloid to those atoms.", "Electrons between the atoms, as in an electride, count as an atom's unless the density has a maximum there."], "values": {"mean_charges_e": {"Ti": 1.54, "Pd": -1.08, "C": -2.0}, "mean_basin_volumes_Å3": {"Ti": 9.3, "Pd": 21.3, "C": 12.5}}, "structure": {"cell": {"a": 3.004, "c": 20.131}, "sites": [["Ti", "6c", 0, 0, 0.226], ["Pd", "3a", 0, 0, 0], ["C", "3b", 0, 0, 0.5]], "relaxed_in": "r²SCAN", "starting_structure": "a calculated one from the Alexandria database"}, "ground_state": {"method": "r²SCAN", "program": "our DFT code", "energy_above_hull_meV_per_atom": 40, "magnetic_order": "none"}, "run_times": {"this_property": ["Our DFT code, r²SCAN single point with Bader charges (4 atoms, 5,324 k-points): 37 s on 4 vCPUs (Intel Xeon)."]}}